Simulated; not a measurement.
{"formula": "CuSeO4·5H2O", "space_group": "P-1", "property": "surface energy and band edges", "of": {"face": "(0 0 1)", "termination": "half a plane of Cu, with O at 0.65 Å beneath it as cut"}, "method": {"name": "r²SCAN+rVV10 on a slab, with HSE06 for the band edges that are marked so", "program": "dft", "known_error": "Magnets with a gap are untested, and on ten faces of other crystals ionisation energies were on average 0.8 eV too low in r²SCAN and 0.4 eV off in HSE06, and up to 1.7 and 1.1 too low."}, "notes": ["The slab was started in the crystal's magnetic order, and no other was tried at the face.", "The band edges are the crystal's own, and leave out the face's states in the gap.", "Layers, chains or molecules can stay where the learned potential left them, with forces under the limit, so the outer atoms' moves are unsure.", "The moments are sizes, for each element's outermost atoms, however deep those lie. Each is within a sphere whose radius is about 0.4 of its atom's shortest bond, so a change in that bond at the face changes the value by that alone.", "The cut leaves half of one plane on each side, and a face that ends in a whole plane can have very different values.", "The cut breaks 8.5 Cu–O (1.91 to 2.41 Å) bonds per nm², for the two new faces together.", "The slab's atoms weren't shaken in DFT, so any distortion that orders the orbitals at the face may have been missed. In our tests with a U on six faces whose ions have a choice of orbitals, shaking lowered two surface energies, by 12 and 23%.", "The slab is bare and stoichiometric. A learned potential (PET-OMat) chose its cut and starting positions, from which r²SCAN+rVV10 relaxed it, with its middle held. A reconstruction may have been missed.", "The remaining notes are on the crystal's structure and ground state.", "Without a U, the gap in r²SCAN+rVV10 of a compound with moments on an open d shell can be several times too narrow.", "r²SCAN+rVV10 can choose the wrong magnetic order, or give one to a crystal that really has none."], "caution": "Some of these results are doubtful; see the notes after them.", "structure": {"cell": {"a": 6.063, "b": 6.101, "c": 10.633, "alpha": 77.19, "beta": 82, "gamma": 72.91}, "sites": [["Cu", "1a", 0, 0, 0], ["Cu", "1g", 0, 0.5, 0.5], ["H", "2i", 0.0762, 0.1883, 0.7041], ["H", "2i", 0.1281, 0.3024, 0.0851], ["H", "2i", 0.1475, 0.6377, 0.8886], ["H", "2i", 0.2279, 0.6067, 0.6477], ["H", "2i", 0.2273, 0.7802, 0.5116], ["H", "2i", 0.32, 0.1863, 0.8689], ["H", "2i", 0.3044, 0.9073, 0.3071], ["H", "2i", 0.3209, 0.177, 0.6245], ["H", "2i", 0.3412, 0.0871, 0.3805], ["H", "2i", 0.4182, 0.9032, 0.8891], ["Se", "2i", 0.3879, 0.5072, 0.2147], ["O", "2i", 0.0125, 0.727, 0.9366], ["O", "2i", 0.153, 0.2101, 0.6172], ["O", "2i", 0.1336, 0.6925, 0.5753], ["O", "2i", 0.2097, 0.7713, 0.1838], ["O", "2i", 0.2786, 0.0372, 0.889], ["O", "2i", 0.3346, 0.3821, 0.3648], ["O", "2i", 0.3439, 0.4657, 0.8004], ["O", "2i", 0.3729, 0.3437, 0.1134], ["O", "2i", 0.3762, 0.9187, 0.3813]], "relaxed_in": "r²SCAN+rVV10", "starting_structure": "a measured one from the Crystallography Open Database", "slab": {"atoms": 168, "thickness_A": 20.7, "surface_cell": {"a": 6.06, "b": 11.92, "gamma": 102.0}}}, "values": {"surface_energy_J_per_m2": 0.43, "ionisation_energy_eV": 6.51, "electron_affinity_eV": 4.89, "ionisation_energy_hse06_eV": 8.14, "electron_affinity_hse06_eV": 3.51, "gap_at_face_eV": 0.61, "filled_surface_states_above_valence_top_eV": 0.21, "empty_surface_states_below_conduction_bottom_eV": 0.79, "tensile_surface_stress_averaged_over_directions_N_per_m": 0.1, "outer_atoms_move_out_from_slab_middle_A": {"Cu": -0.65}, "moment_within_spheres_of_topmost_atoms_μB": {"Cu": 0.7}, "their_moment_within_spheres_in_the_crystal_μB": {"Cu": 0.76}}, "ground_state": {"method": "r²SCAN+rVV10", "program": "dft", "energy_above_hull_meV_per_atom": 0, "magnetic_order": "ferromagnetic", "kind_of_order_is_decided_in_this_method": false}, "notes_on_the_results": {"notes": ["Relaxing moves O atoms by up to 2.1 Å, so the values are of a face that has rearranged, and may no longer end as it was cut.", "The gap at the face isn't converged with thickness: a thinner slab's is at most 0.31 eV.", "The remaining notes are on the crystal's structure and ground state.", "The magnetic order is undecided, since the lowest states are too close to rank with confidence."]}, "run_times": {"this_property": ["The learned potential PET-OMat, first guess at the structure, which DFT may not use (42 atoms): 23 s on 4 vCPUs (AMD EPYC).", "The learned potential PET-OMat, screening and relaxations of candidate slabs, 4 runs: from 4.2 min (at most 96 atoms, 1 face) to 14 min (at most 200 atoms, 8 faces) on 16 vCPUs, summing to 41 min.", "r²SCAN+rVV10 relaxation in a fixed cell, 9 runs (spin-polarised, cell with vacuum): from 59 s (84 atoms, 6 k-points, 10 steps) to 3.8 min (168 atoms, 8 k-points, 9 steps) on 16 vCPUs, summing to 20 min.", "r²SCAN+rVV10 single point, 16 runs (spin-polarised): from 16 s (42 atoms, 48 k-points) to 2.8 min (210 atoms, 8 k-points, cell with vacuum) on 16 vCPUs, summing to 18 min.", "r²SCAN+rVV10 single point with band energies, 5 runs (spin-polarised): from 13 s (42 atoms, 24 k-points, bands at 1 k-point) to 4.2 min (210 atoms, 8 k-points, bands at 17 k-points, cell with vacuum) on 16 vCPUs, summing to 13 min.", "HSE06 single point with band energies (42 atoms, 24 k-points, bands at 6 k-points, spin-polarised): 61 s on 16 vCPUs (AMD EPYC).", "HSE06 single point, 4 runs (spin-polarised, cell with vacuum): from 1.9 min (126 atoms, 2 k-points) to 5.4 min (84 atoms, 6 k-points) on 16 vCPUs, summing to 12 min.", "Together these used 28 vCPU-hours.", "These runs were for 5 cuts of its faces together."]}}